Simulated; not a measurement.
{"series": "Hf adatoms at steps of Os", "what_changes": "the step", "about": "These values are gathered from the members' own records, and the series may have further members that aren't given here. A pair of members is compared in the methods that have both. The methods disagree on it if two put it in opposite orders, each by more than any stated margin, and it's otherwise too close to tell if one is within that margin. Signs are counted likewise. A percentage is null where the mean size is within the margin. Agreement between methods doesn't show that they're right.", "quantities": [{"quantity": "barrier for hopping along the step's foot, in eV", "methods_and_checks": ["Plane-wave PAW in the DFT code. Sites and paths were searched on a learned potential that was corrected to each member's first method, and were converged in every semilocal one, while any hybrid's values are single points. The steps lie only four to six rows apart, and wider terraces weren't tried. That, the slab's thinness and its k-mesh can each move a small value by a large part of itself. A barrier for hopping is the highest saddle on the lowest route that was found from the adatom's lowest site to a copy of it, less that site's energy. Against 5 measured barriers along steps, r²SCAN+rVV10's median error is 35% (0.27 eV), and against 10 measured Ehrlich–Schwoebel barriers it is 0.15 eV (120% of their mean size), with 0.68 eV the worst. PBEsol's are 39% and 136%, and RPBE's 30% and 98%. Always guessing the median measured value would err by 18% and 0.05 eV (44%), so both miss our marks. It was noticed afterwards that one measured descent probably counts from a trap at the step's brink. Counted so, r²SCAN+rVV10's median error falls to 0.10 eV (85%), which still misses. Real steps have kinks, at which descent can be easier."], "members": [{"member": "a B step (with a triangular microfacet) of Os(0001)", "r²SCAN+rVV10": 0.577, "PBEsol": 0.562, "RPBE": 0.53}, {"member": "an A step (with a square microfacet) of Os(0001)", "note": "Its own record lists a doubt.", "r²SCAN+rVV10": 0.816, "PBEsol": 0.812, "RPBE": 0.769}], "agreement": {"margin": 0.02, "all methods": {"on_each_member's_sign": {"agree": 2, "disagree": 0}, "on_each_pair's_order": {"agree": 1, "disagree": 0}}, "PBEsol against r²SCAN+rVV10": {"on_each_member's_sign": {"agree": 2, "disagree": 0}, "on_each_pair's_order": {"agree": 1, "disagree": 0}, "mean_difference": -0.0095, "mean_absolute_difference_as_percent_of_the_mean_size": 1.4, "mean_absolute_difference_in_changes_between_members_as_percent_of_their_mean_size": 4.6}, "RPBE against r²SCAN+rVV10": {"on_each_member's_sign": {"agree": 2, "disagree": 0}, "on_each_pair's_order": {"agree": 1, "disagree": 0}, "mean_difference": -0.047, "mean_absolute_difference_as_percent_of_the_mean_size": 6.7, "mean_absolute_difference_in_changes_between_members_as_percent_of_their_mean_size": 0.0}}}, {"quantity": "Ehrlich–Schwoebel barrier, by a hop, in eV", "methods_and_checks": ["Plane-wave PAW in the DFT code. Sites and paths were searched on a learned potential that was corrected to each member's first method, and were converged in every semilocal one, while any hybrid's values are single points. The steps lie only four to six rows apart, and wider terraces weren't tried. That, the slab's thinness and its k-mesh can each move a small value by a large part of itself. An Ehrlich–Schwoebel barrier is the descent's saddle less that of the terrace's hop. Against 5 measured barriers along steps, r²SCAN+rVV10's median error is 35% (0.27 eV), and against 10 measured Ehrlich–Schwoebel barriers it is 0.15 eV (120% of their mean size), with 0.68 eV the worst. PBEsol's are 39% and 136%, and RPBE's 30% and 98%. Always guessing the median measured value would err by 18% and 0.05 eV (44%), so both miss our marks. It was noticed afterwards that one measured descent probably counts from a trap at the step's brink. Counted so, r²SCAN+rVV10's median error falls to 0.10 eV (85%), which still misses. Real steps have kinks, at which descent can be easier."], "members": [{"member": "a B step (with a triangular microfacet) of Os(0001)"}, {"member": "an A step (with a square microfacet) of Os(0001)", "note": "Its own record lists a doubt."}]}, {"quantity": "Ehrlich–Schwoebel barrier, by exchange, in eV", "methods_and_checks": ["Plane-wave PAW in the DFT code. Sites and paths were searched on a learned potential that was corrected to each member's first method, and were converged in every semilocal one, while any hybrid's values are single points. The steps lie only four to six rows apart, and wider terraces weren't tried. That, the slab's thinness and its k-mesh can each move a small value by a large part of itself. An Ehrlich–Schwoebel barrier is the descent's saddle less that of the terrace's hop. Against 5 measured barriers along steps, r²SCAN+rVV10's median error is 35% (0.27 eV), and against 10 measured Ehrlich–Schwoebel barriers it is 0.15 eV (120% of their mean size), with 0.68 eV the worst. PBEsol's are 39% and 136%, and RPBE's 30% and 98%. Always guessing the median measured value would err by 18% and 0.05 eV (44%), so both miss our marks. It was noticed afterwards that one measured descent probably counts from a trap at the step's brink. Counted so, r²SCAN+rVV10's median error falls to 0.10 eV (85%), which still misses. Real steps have kinks, at which descent can be easier."], "members": [{"member": "a B step (with a triangular microfacet) of Os(0001)"}, {"member": "an A step (with a square microfacet) of Os(0001)", "note": "Its own record lists a doubt."}]}, {"quantity": "energy at the step's foot, from the terrace, in eV", "methods_and_checks": ["Plane-wave PAW in the DFT code. Sites and paths were searched on a learned potential that was corrected to each member's first method, and were converged in every semilocal one, while any hybrid's values are single points. The steps lie only four to six rows apart, and wider terraces weren't tried. That, the slab's thinness and its k-mesh can each move a small value by a large part of itself. It is negative where the step's foot binds the adatom more strongly than the terrace does. It wasn't checked against measurements."], "members": [{"member": "a B step (with a triangular microfacet) of Os(0001)"}, {"member": "an A step (with a square microfacet) of Os(0001)", "note": "Its own record lists a doubt."}]}, {"quantity": "adsorption energy at the step's foot, in eV", "methods_and_checks": ["Plane-wave PAW in the DFT code. Sites and paths were searched on a learned potential that was corrected to each member's first method, and were converged in every semilocal one, while any hybrid's values are single points. The steps lie only four to six rows apart, and wider terraces weren't tried. That, the slab's thinness and its k-mesh can each move a small value by a large part of itself. An adsorption energy is from the clean slab and the free atom, and is negative where the atom binds. Against 26 measured adsorption energies of metal atoms, nearly all on metals, r²SCAN+rVV10's median error is 26% (0.53 eV; always guessing the measured median gives 15%), and it binds too strongly in 21. That misses our mark of 10%."], "members": [{"member": "a B step (with a triangular microfacet) of Os(0001)", "r²SCAN+rVV10": -8.286, "PBEsol": -8.597, "RPBE": -7.217}, {"member": "an A step (with a square microfacet) of Os(0001)", "note": "Its own record lists a doubt.", "r²SCAN+rVV10": -8.963, "PBEsol": -9.18, "RPBE": -7.811}], "agreement": {"margin": 0.02, "all methods": {"on_each_member's_sign": {"agree": 2, "disagree": 0}, "on_each_pair's_order": {"agree": 1, "disagree": 0}}, "PBEsol against r²SCAN+rVV10": {"on_each_member's_sign": {"agree": 2, "disagree": 0}, "on_each_pair's_order": {"agree": 1, "disagree": 0}, "mean_difference": -0.264, "mean_absolute_difference_as_percent_of_the_mean_size": 3.1, "mean_absolute_difference_in_changes_between_members_as_percent_of_their_mean_size": 13.9}, "RPBE against r²SCAN+rVV10": {"on_each_member's_sign": {"agree": 2, "disagree": 0}, "on_each_pair's_order": {"agree": 1, "disagree": 0}, "mean_difference": 1.11, "mean_absolute_difference_as_percent_of_the_mean_size": 12.9, "mean_absolute_difference_in_changes_between_members_as_percent_of_their_mean_size": 12.3}}}]}